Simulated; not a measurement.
{"formula": "CaAgTeF", "space_group": "P4/nmm", "property": "relaxed structure and formation energy", "method": {"name": "r²SCAN", "program": "dft", "known_error": "On compounds other than oxides and halides in our tests, it missed measured formation enthalpies by 0.06 eV per atom and volumes by 1.6% on average. Its competing phases and elements may have used one too. Put on one zero, their energies agreed within 0.13 meV per atom in nine of ten, but about one magnetic run in fifty ended in another state."}, "notes": ["A learned potential took the relaxation's first steps, and DFT finished it. No distortion of lower symmetry was looked for, except any that an order of spins or orbitals brings, so the crystal may be unstable against one.", "The values with spin–orbit coupling rest on a further run, with no atom moved. All the others leave it out.", "The hull is built from a list of measured and predicted phases of these elements, in the same method. Most of those were relaxed by a learned potential and then loosely by DFT, which in a few left the potential's cell as it was.", "In our tests the cohesive energies of 22 transition metals missed by 0.4 eV per atom on average, and a compound carries its elements' errors in proportion.", "The formation energy is relative to fcc Ag, fcc Ca, trigonal Te and F₂ molecules.", "Our list of phases has no other structure of this formula, so none was compared.", "r²SCAN puts Cu's and Ag's filled d levels too high, so such a compound's gap is typically 0.6 to 1.1 eV too narrow, and can close.", "With spin–orbit coupling a gap in r²SCAN is usually too narrow, so it needn't be nearer the real one than the gap without."], "values": {"formation_energy_eV_per_atom": -2.074, "energy_above_hull_meV_per_atom": 38, "cohesive_energy_eV_per_atom": 4.1, "band_gap_eV": 1.84, "gap_is_direct": true, "least_direct_gap_eV": 1.84, "density_g_per_cm3": 5.87, "volume_Å3_per_atom": 20.81, "magnetic_order": "none", "formation_energy_with_spin_orbit_eV_per_atom": -2.07, "band_gap_with_spin_orbit_eV": 1.64, "least_direct_gap_with_spin_orbit_eV": 1.64, "dimensions_of_bonding": 3, "is_polar": false, "nearest_neighbours_Å": {"Ca–F": 2.4, "Ag–Te": 2.9}, "neighbours": {"Ag": "4 Te at 2.90 Å and 4 Ag at 2.93 Å [AgTe₄ tetrahedron, angles 91 to 119°]", "Ca": "4 F at 2.40 Å and 4 Te at 3.34 Å [CaF₄Te₄ square antiprism; 1 more Te at 4.02 Å]", "Te": "4 Ag at 2.90 Å and 4 Ca at 3.34 Å", "F": "4 Ca at 2.40 Å"}, "shortest_distances_of_other_pairs_Å": {"Ca–Ca": 3.8}, "lowest_mixture_of_other_formulas": [{"formula": "Ag2Te", "space_group": "P2_1/c", "share_of_atoms": 0.375, "formation_energy_eV_per_atom": -0.103, "structure_is_from": "our own calculations"}, {"formula": "CaF2", "space_group": "Fm-3m", "share_of_atoms": 0.375, "formation_energy_eV_per_atom": -4.245, "structure_is_from": "the Materials Project"}, {"formula": "CaTe", "space_group": "Fm-3m", "share_of_atoms": 0.25, "formation_energy_eV_per_atom": -1.925, "structure_is_from": "the Materials Project"}], "energy_above_that_mixture_meV_per_atom": 38}, "structure": {"origin_choice": 2, "cell": {"a": 4.147, "c": 9.682}, "sites": [["Ag", "2a", 0.75, 0.25, 0], ["Ca", "2c", 0.25, 0.25, 0.375], ["Te", "2c", 0.25, 0.25, 0.79], ["F", "2b", 0.75, 0.25, 0.5]], "relaxed_in": "r²SCAN", "before_relaxation": {"source": "a calculated one from the Alexandria database", "space_group": "P4/nmm", "origin_choice": 2, "cell": {"a": 4.189, "c": 9.726}, "sites": [["Ag", "2a", 0.75, 0.25, 0], ["Ca", "2c", 0.25, 0.25, 0.373], ["Te", "2c", 0.25, 0.25, 0.7909], ["F", "2b", 0.75, 0.25, 0.5]]}}, "notes_on_the_results": {"notes": ["Through its 4 Te, Ag shares edges with 4 Ag and 4 Ca, and corners with 4 Ag (Ag–Te–Ag 91°) and 8 Ca. Through its 4 Te and 4 F, Ca shares faces with 4 Ca, edges with 4 Ag and 4 Ca, and corners with 8 Ag and 4 Ca.", "No moments survive from a start with parallel spins.", "The band gap is direct, at Γ."]}, "run_times": {"relaxation_and_ground_state": ["The learned potential PET-MAD, first guess at the structure, which DFT may not use (8 atoms): 13 s on 4 vCPUs (Intel Xeon).", "r²SCAN single point, 3 runs (8 atoms): from 4 s (32 k-points) to 9 s (256 k-points) on 4 vCPUs (AMD EPYC), summing to 19 s.", "r²SCAN relaxation (8 atoms, 64 k-points, 5 steps): 7 s on 4 vCPUs (AMD EPYC).", "r²SCAN single point with band energies, 2 runs (8 atoms, 64 k-points): 5 s (bands at 3 k-points) and 8 s (bands at 58 k-points) on 4 vCPUs (AMD EPYC).", "r²SCAN+SOC single point with band energies (8 atoms, 32 k-points, bands at 10 k-points): 12 s on 4 vCPUs (AMD EPYC).", "r²SCAN+SOC single point with band energies (8 atoms, 32 k-points, with a search for the band edges over many further k-points): 10 s on 16 vCPUs (AMD EPYC).", "Together these used 6.9 vCPU-minutes."]}}